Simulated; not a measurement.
{"formula": "Ca4Au3Sn", "space_group": "Pmm2", "property": "orbital make-up of the electronic states", "method": {"name": "r²SCAN, with Löwdin's projections of the states", "program": "our DFT code", "known_error": "In our tests on 61 crystals, our DFT code and VASP agreed within 0.05 eV on a centre and 1 point on a share nine times in ten, but another choice of orbitals often changes a share by 10 to 60% of itself, and typically moves a centre by 0.1 eV, or by 0.3 for an early metal's d and 0.7 for a metal's p."}, "notes": ["Our DFT code projects the states on free atoms' orbitals, made orthogonal by Löwdin's method, and our own script averages over energy, so counts and shares are approximate.", "A shell's centre is the mean energy of the middle 80% of its filled states, over all its element's atoms, and its marks are the means around their 10% and 90% points. Its count includes its share of the bonds, so a formally empty shell has one too.", "Energies are from the Fermi level, and states are counted down to −12 eV, or −17 for Sn 5s and Sn 5p. A shell may have gaps between its marks, so its centre is a mean and needn't be a level. Weight in a distant band can pull a mark far out, and the centre too.", "Densities of states are of both spins, and are converged to about 5%, except beside narrow peaks and in dips. Those at the Fermi level are averaged over about 0.1 eV, so beside a steep edge they take in its tail.", "The empty d shell of Ca is projected on for the shares, and not for the counts.", "The d shell of Ca is wide enough to take in part of the neighbours' states, so its weight at the Fermi level can be too high.", "These states are calculated without spin–orbit coupling, which would split Au 5d and Sn 5p."], "caution": "Some of these results are doubtful; see the notes after them.", "structure": {"cell": {"a": 3.98, "b": 4.687, "c": 11.258}, "sites": [["Ca", "1a", 0, 0, 0], ["Ca", "1b", 0, 0.5, 0.2931], ["Ca", "1c", 0.5, 0, 0.5016], ["Ca", "1d", 0.5, 0.5, 0.7772], ["Au", "1a", 0, 0, 0.7187], ["Au", "1b", 0, 0.5, 0.5666], ["Au", "1c", 0.5, 0, 0.2268], ["Sn", "1d", 0.5, 0.5, 0.0656]], "relaxed_in": "r²SCAN", "starting_structure": "a calculated one from the Alexandria database"}, "values": {"filled_shells": {"Au 5d": {"electrons_per_atom": 9.8, "centre_eV": -4.67, "lower_mark_eV": -5.6, "upper_mark_eV": -3.9}, "Sn 5s": {"electrons_per_atom": 1.7, "centre_eV": -7.19, "lower_mark_eV": -8.3, "upper_mark_eV": -3.1}, "Sn 5p": {"electrons_per_atom": 3.9, "centre_eV": -1.8, "lower_mark_eV": -4.6, "upper_mark_eV": -0.4}}, "states_at_the_fermi_level_per_eV_per_atom": 0.49, "mean_states_per_eV_per_atom_in_ranges_from_the_fermi_level": {"−1.5 to 0 eV": 0.43, "−0.3 to 0 eV": 0.52, "0 to 0.3 eV": 0.52, "0 to 1.5 eV": 0.54}, "shares_at_the_fermi_level_percent": {"Ca 3d": 38, "Sn 5p": 16, "Au 5d": 3, "the rest": 42}, "states_at_the_fermi_level_per_eV_per_atom_of_its_element": {"Ca 3d": 0.37, "Au 5d": 0.033, "Sn 5s": 0.018, "Sn 5p": 0.64}}, "ground_state": {"method": "r²SCAN", "program": "our DFT code", "energy_above_hull_meV_per_atom": 38, "magnetic_order": "none"}, "notes_on_the_results": {"notes": ["Within 1.5 eV of the Fermi level the density of states, per eV and atom and averaged over about 0.1 eV, is highest (0.68) at +0.60 eV. Within 1.5 eV of the Fermi level it is lowest (0.26) at −1.10 eV.", "The rest of the states lies in shells that aren't named, such as most elements' outer s, or in no orbital, as between the atoms. At the Fermi level it is so large that the named shells are a poor description. Most metals' empty p shells aren't projected on, so their neighbours' counts and shares take in part of that weight.", "The remaining notes are on the crystal's structure and ground state.", "Another structure of this formula, one from Alexandria in space group R-3m, lies 16 meV per atom below the crystal."]}, "run_times": {"this_property": ["Our DFT code, r²SCAN single point with density of states, 2 runs (8 atoms, 288 k-points, 1,428-point k-mesh for the density of states): 46 to 60 s each on 16 vCPUs (AMD EPYC).", "Of these, the runs added for the analysis of the shells (methods run: r²SCAN) used 12 vCPU-minutes.", "Of these, the runs added for the analysis of the Fermi level (methods run: r²SCAN) used 16 vCPU-minutes.", "A calculation may also rest on runs that weren't added for it."]}}